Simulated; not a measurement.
{"material": "amorphous Sn₅₂In₄₈ oxide", "family": "amorphous oxide semiconductors", "design": {"base": "Sn", "second": "In", "second_percent": 48, "third": null, "third_percent": 0, "fourth": null, "fourth_percent": 0}, "nominal_atomic_percent": {"In": 17.39, "O": 63.77, "Sn": 18.84}, "method": "One cell of this glass, which learned potentials quenched from the melt and DFT then relaxed. One cell's values scatter about the glass's. Springs kept the hot anions from pairing. So fast a quench leaves more disorder than a real glass has, and the composition may really crystallise or unmix. VASP then calculated the cells in r²SCAN+rVV10 at one k-point, without spin. A cell counts as relaxed if no force is over 0.15 eV/Å. A learned potential proposes how the ions follow a strain or a field, and directions in which it slides are pinned. That can leave one cell's modulus a fifth too high. The moduli are Voigt's averages, an upper bound. Neighbours are counted within 1.32 times the cation's usual distance to its three nearest anions, and their means are over the cations. The mean bond length averages each kind of bond's median. The formation energy is from the elements' crystals and molecules, whose runs had their own cutoff and k-meshes, with no correction. The electrons' responses are plain r²SCAN's. The spectrum is of independent electrons on a finer mesh, with the empty bands raised by HSE06's shift. Tauc's line is fitted where α is 30,000 to 200,000 per cm, and no gap is given where it ends well below the cells' lowest transitions. The index is at 633 nm, from ε∞ in a finite field, with that spectrum's dispersion.", "check_against_measurements": {"summary": "Against measurements on dense films and bulk glasses of oxides and oxynitrides, this method's mean error, and its root-mean-square error in a change, were: density 1% low and 5% (45 cases); Young's modulus 18% low and 21% (29 cases); index 1% high and 3% (34 cases); dielectric constant κ 3% low and 37% (76 cases); Tauc gap 13% low and 23% (31 cases, and 1 with no value). Over amorphous materials of all sorts, they were 1% high and 2% for 50 bond lengths, and 1% high and 13% for 53 coordination numbers. No formation energy or thermal conductivity was compared.", "properties": {"density": {"bar": "met", "least_change_taken_as_resolved": "12%"}, "Young's modulus": {"bar": "missed, with an error in a change of 21% (23% among films), against a bar of 11% and 64% for predicting no change", "least_change_taken_as_resolved": "26%"}, "refractive index": {"bar": "missed, with an error in a change of 4.1% among films, against a bar of 3.5% and 19% for predicting no change", "least_change_taken_as_resolved": "7%"}, "dielectric constant κ": {"bar": "missed, with an error in a change of 37% (45% among films), against a bar of 15% and 90% for predicting no change", "least_change_taken_as_resolved": "57%"}, "mean bond length": {"bar": "missed, with an error in a change of 2.7% among films, against a bar of 2% and 22% for predicting no change", "least_change_taken_as_resolved": "4%"}, "mean coordination number": {"bar": "missed, with an error in a change of 13% (15% among films), against a bar of 10% and 69% for predicting no change", "least_change_taken_as_resolved": "17%"}}}, "atoms_in_the_cell": {"In": 18, "O": 65, "Sn": 19}, "density_g_per_cm3": 6.579, "youngs_modulus_gpa": 115.69, "mean_coordination": 5.649, "mean_bond_length_angstrom": 2.104, "formation_energy_ev_per_atom": -1.783, "bulk_modulus_gpa": 109.116, "shear_modulus_gpa": 43.713, "failures": [], "structure_from_the_learned_potential": {"cubic_cell_side_angstrom": 11.059, "positions_angstrom": {"In": [[5.665, 2.379, 8.338], [10.74, 3.197, 0.821], [6.106, 8.637, 5.944], [8.497, 7.798, 8.741], [10.689, 3.175, 5.224], [7.07, 10.978, 9.575], [9.779, 4.639, 8.73], [9.542, 9.664, 0.027], [6.818, 3.97, 10.594], [4.043, 9.135, 2.817], [8.407, 6.339, 5.303], [0.364, 5.953, 3.568], [7.897, 3.521, 2.974], [4.107, 5.986, 1.658], [1.052, 10.142, 7.847], [9.958, 0.409, 3.135], [1.359, 8.277, 1.092], [2.716, 3.01, 3.329]], "O": [[1.921, 7.353, 10.356], [2.86, 4.79, 0.498], [8.703, 10.126, 1.865], [7.158, 2.674, 1.209], [9.673, 3.167, 7.203], [2.663, 1.017, 10.502], [9.944, 7.836, 5.371], [9.87, 7.687, 10.378], [6.507, 6.391, 6.246], [0.114, 5.11, 10.992], [5.191, 0.169, 8.685], [5.807, 10.673, 5.614], [0.442, 1.447, 4.216], [7.756, 8.995, 7.155], [1.459, 3.326, 6.141], [3.818, 2.376, 7.373], [7.545, 1.976, 9.2], [0.544, 9.886, 0.084], [2.102, 3.437, 9.428], [9.423, 4.506, 1.881], [6.51, 7.044, 9.03], [4.641, 8.629, 10.316], [0.442, 1.037, 8.287], [3.342, 1.214, 4.284], [10.107, 2.908, 9.89], [2.771, 7.433, 2.332], [5.778, 0.149, 0.247], [5.84, 10.362, 2.836], [4.123, 4.723, 3.344], [5.037, 2.842, 10.295], [6.339, 4.339, 8.445], [5.704, 5.647, 0.38], [9.169, 10.923, 9.485], [4.02, 5.545, 6.241], [1.361, 6.642, 5.274], [0.253, 10.18, 5.846], [2.484, 0.308, 6.606], [4.475, 8.037, 7.221], [0.925, 10.376, 2.811], [9.96, 5.112, 4.803], [8.966, 2.204, 4.246], [6.474, 1.903, 3.675], [1.875, 8.054, 7.344], [5.531, 7.959, 1.814], [4.68, 7.511, 4.453], [0.97, 4.035, 3.379], [8.557, 10.511, 4.46], [9.231, 6.268, 7.437], [3.084, 10.16, 1.17], [10.465, 1.143, 1.237], [3.632, 6.024, 8.96], [7.367, 8.019, 4.34], [0.596, 5.617, 8.241], [10.854, 7.157, 2.002], [6.093, 2.092, 6.271], [10.395, 8.804, 7.86], [4.156, 2.261, 1.832], [2.651, 9.867, 9.122], [7.089, 5.083, 4.025], [7.506, 9.066, 10.339], [7.938, 7.338, 1.334], [1.662, 2.412, 1.354], [8.756, 0.526, 6.815], [2.959, 9.394, 4.661], [8.433, 5.292, 10.279]], "Sn": [[9.554, 6.215, 0.686], [9.388, 9.667, 6.156], [4.363, 0.935, 6.036], [7.472, 1.039, 5.251], [5.335, 5.898, 7.857], [9.484, 1.596, 8.481], [5.857, 1.22, 1.924], [1.367, 0.379, 1.063], [1.868, 2.337, 7.728], [3.265, 2.857, 0.06], [1.666, 10.996, 4.676], [5.311, 5.559, 4.707], [7.304, 8.896, 2.6], [3.069, 7.565, 5.707], [1.784, 5.402, 9.887], [4.072, 10.637, 10.363], [3.263, 8.006, 8.958], [6.3, 7.529, 10.992], [0.068, 7.048, 6.888]]}}, "structure_relaxed_by_dft": {"cubic_cell_side_angstrom": 11.061, "positions_angstrom": {"In": [[5.669, 2.393, 8.332], [10.746, 3.199, 0.818], [6.114, 8.639, 5.952], [8.507, 7.802, 8.751], [10.703, 3.181, 5.226], [7.068, 10.954, 9.51], [9.782, 4.645, 8.73], [9.541, 9.69, 0.025], [6.816, 3.986, 10.589], [4.032, 9.139, 2.811], [8.413, 6.337, 5.317], [0.386, 5.955, 3.561], [7.902, 3.511, 2.967], [4.103, 5.999, 1.656], [1.033, 10.141, 7.885], [9.968, 0.405, 3.144], [1.34, 8.273, 1.086], [2.719, 2.997, 3.347]], "O": [[1.934, 7.358, 10.365], [2.865, 4.797, 0.496], [8.717, 10.119, 1.882], [7.14, 2.686, 1.198], [9.695, 3.169, 7.204], [2.665, 1.024, 10.487], [9.938, 7.851, 5.381], [9.884, 7.701, 10.396], [6.512, 6.402, 6.253], [0.117, 5.121, 10.994], [5.179, 0.164, 8.637], [5.812, 10.67, 5.612], [0.447, 1.437, 4.236], [7.751, 9.01, 7.177], [1.473, 3.328, 6.145], [3.808, 2.368, 7.396], [7.54, 1.965, 9.197], [0.546, 9.897, 0.076], [2.082, 3.441, 9.44], [9.428, 4.51, 1.884], [6.51, 7.054, 9.027], [4.65, 8.635, 10.304], [0.432, 1.041, 8.296], [3.348, 1.212, 4.325], [10.089, 2.909, 9.902], [2.747, 7.43, 2.338], [5.794, 0.171, 0.201], [5.846, 10.359, 2.807], [4.131, 4.717, 3.339], [5.02, 2.876, 10.275], [6.372, 4.345, 8.428], [5.694, 5.653, 0.362], [9.179, 10.908, 9.458], [4.023, 5.535, 6.248], [1.367, 6.653, 5.269], [0.249, 10.188, 5.867], [2.49, 0.264, 6.635], [4.47, 8.053, 7.222], [0.95, 10.378, 2.812], [9.999, 5.138, 4.842], [8.975, 2.212, 4.257], [6.496, 1.885, 3.657], [1.872, 8.054, 7.351], [5.515, 7.954, 1.809], [4.683, 7.501, 4.447], [0.973, 4.027, 3.383], [8.557, 10.519, 4.469], [9.232, 6.269, 7.442], [3.104, 10.176, 1.161], [10.464, 1.132, 1.236], [3.633, 6.024, 8.956], [7.383, 8.023, 4.343], [0.602, 5.621, 8.241], [10.845, 7.164, 2.009], [6.083, 2.103, 6.26], [10.394, 8.796, 7.875], [4.14, 2.221, 1.831], [2.65, 9.869, 9.134], [7.1, 5.074, 4.036], [7.505, 9.076, 10.348], [7.931, 7.332, 1.335], [1.656, 2.413, 1.352], [8.739, 0.534, 6.826], [2.957, 9.383, 4.665], [8.434, 5.31, 10.28]], "Sn": [[9.555, 6.219, 0.69], [9.386, 9.681, 6.172], [4.361, 0.904, 6.087], [7.47, 1.044, 5.253], [5.342, 5.899, 7.861], [9.477, 1.602, 8.488], [5.861, 1.212, 1.905], [1.38, 0.378, 1.06], [1.859, 2.341, 7.742], [3.261, 2.862, 0.06], [1.673, 10.991, 4.698], [5.315, 5.558, 4.709], [7.305, 8.888, 2.598], [3.072, 7.573, 5.713], [1.791, 5.409, 9.888], [4.078, 10.644, 10.352], [3.264, 8.01, 8.958], [6.296, 7.536, 10.989], [0.068, 7.047, 6.884]]}}, "run_times": ["melt and quench on the learned potential PET-MAD-S 1.6 (with VASP's single points, to correct its pressure), 5 runs (102 atoms): 2,752 to 5,753 s each on 16 vCPUs (AMD EPYC, Intel Xeon).", "r²SCAN+rVV10 relaxation in VASP, 6 runs (97 to 102 atoms): 732 to 2,543 s each on 16 vCPUs (AMD EPYC, Intel Xeon).", "r²SCAN response to a field in VASP, 4 runs (97 to 102 atoms): 1,375 to 3,496 s each on 16 vCPUs (AMD EPYC, Intel Xeon).", "r²SCAN+rVV10 force constants in VASP, 4 runs (97 to 102 atoms): 1,013 to 1,271 s each on 16 vCPUs (AMD EPYC).", "r²SCAN+rVV10 elastic constants in VASP, 6 runs (97 to 102 atoms): 1,346 to 2,255 s each on 16 vCPUs (AMD EPYC, Intel Xeon).", "HSE06 levels in VASP, 4 runs (97 to 102 atoms): 249 to 421 s each on 16 vCPUs (AMD EPYC, Intel Xeon).", "r²SCAN optical spectrum in VASP, 4 runs (97 to 102 atoms): 1,239 to 2,170 s each on 16 vCPUs (AMD EPYC, Intel Xeon).", "melt and quench on the learned potential PET-MAD-S 1.6 (97 atoms): 3,631 s on 16 vCPUs (Intel Xeon)."]}